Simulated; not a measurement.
{"formula": "NbCo6Ga5", "space_group": "Cmmm", "property": "altermagnetism and spin splitting", "method": {"name": "r²SCAN", "program": "dft", "known_error": "Its classing of a given order agreed with a second analysis for all 137 antiferromagnets in our tests, so it is as sure as the calculated order and structure."}, "notes": ["The remaining notes are on the crystal's structure and ground state.", "r²SCAN puts the magnetic metals Cr, Fe and Co too low in energy beside many of their compounds, so one that has been made can seem unstable, most of all where that element is among its competing phases.", "r²SCAN can give a metal moments that are too large, or that the real one lacks, and can choose the wrong order."], "values": {"is_altermagnet": false, "largest_spin_moment_within_a_sphere_μB": 1.0}, "structure": {"cell": {"a": 4.144, "b": 12.457, "c": 5.673}, "sites": [["Nb", "2a", 0, 0, 0], ["Co", "4l", 0, 0.5, 0.2577], ["Co", "8n", 0, 0.1684, 0.2522], ["Ga", "2d", 0, 0, 0.5], ["Ga", "4i", 0, 0.3345, 0], ["Ga", "4j", 0, 0.3333, 0.5]], "relaxed_in": "r²SCAN", "starting_structure": "a calculated one from the Alexandria database"}, "ground_state": {"method": "r²SCAN", "program": "dft", "energy_above_hull_meV_per_atom": 26, "magnetic_order": "antiferromagnetic"}, "notes_on_the_results": {"notes": ["In the calculated order, spins are opposed in all of the Co1–Co1 pairs at 2.75 Å and in all of the Co2–Co2 pairs at 2.81 Å. An element's sites are numbered as they come in the structure. The real crystal's pattern can be another.", "It isn't an altermagnet, since an inversion takes one spin's atoms to the other's, which makes the two spins' bands the same at every k-point. None of the orders that were searched is one."]}}